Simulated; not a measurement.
{"formula": "Sb2O3", "space_group": "Pccn", "property": "point defect", "of": {"defect": "Sn on Sb's site"}, "method": {"name": "HSE06 supercell at one k-point, with the atoms held where r²SCAN left them after a search in PBEsol, and corrected for its size", "program": "VASP 6.6.1, with our DFT code for the band gap and the permittivities, and pydefect 0.10.1 for the correction", "known_error": "Twenty donors' levels were 0.13 eV from measured ones on average, but the eight deeper than 0.1 eV were 0.3 off and the worst 1.2; it binds localised holes less deeply than our study in r²SCAN, by up to 2 eV in the widest gaps."}, "notes": ["VASP then ran HSE06 on four of the defect's structures and on the perfect cell, with the atoms held. Those are the states that were stable in r²SCAN or might become so, and the hybrid hasn't tested any other charge. The valence-band top is the perfect cell's highest level, moved by r²SCAN's step from its k-point to the true top, and the gap of 3.2 eV is HSE06's by our DFT code. These values leave out spin–orbit coupling, which hardly changes the ground state's gap.", "Only the nearest neighbours are listed, so longer bonds may be left out.", "The remaining notes are on the crystal's structure and ground state.", "The gap in r²SCAN is typically 20 to 30% too narrow, by our tests."], "caution": "Some of these results are doubtful; see the notes after them.", "structure": {"cell": {"a": 5.029, "b": 12.519, "c": 5.438}, "sites": [["Sb", "8e", 0.0465, 0.1274, 0.1786], ["O", "4c", 0.25, 0.25, 0.5247], ["O", "8e", 0.152, 0.0592, 0.8567]], "relaxed_in": "r²SCAN", "starting_structure": "a measured one from the Crystallography Open Database"}, "values": {"host_band_gap_eV": 3.19, "stable_charges": [1, -1], "further_charges_may_be_stable": true, "transition_levels": [{"charges": "+1/-1", "above_valence_band_eV": 0.81, "below_conduction_band_eV": 2.39}]}, "ground_state": {"method": "r²SCAN", "program": "our DFT code", "energy_above_hull_meV_per_atom": 0, "magnetic_order": "none"}, "notes_on_the_results": {"notes": ["Charges from +1 to −1 were calculated, in a supercell of 80 atoms whose images lie 10.9 Å apart. There, at one mean-value k-point, away from Γ, VASP relaxed eight defect structures with PBEsol, and then, with r²SCAN, the best at each charge that the defect held. A relaxation stops, often at its first step in the second functional, once it is predicted to gain under 4 meV more in the first or 8 meV in the second, and that gain is counted. One that runs out of steps may have up to 50 meV left. The size correction (after Kumagai and Oba) uses a static permittivity taken as 13 to over 200 by axis. In our DFT code's perturbation theory with r²SCAN a polar vibration is too near zero in frequency to fix the permittivity, and that vibration is taken as real and very soft.", "As the Fermi level rises through the gap, the defect's charge goes from +1 to −1. (+1/−1) lies 0.81 eV above the valence-band top and 2.39 eV below the conduction-band bottom. It takes more than one electron at once, but there the charge 0 lies 0.02 eV higher, so near that a negative U isn't shown.", "Counting from the valence-band top, the study from r²SCAN's energies, in the same gap, has (+1/0) unsettled at 0.62 eV; (0/−1) at 1.00 eV. That study's energy at a charge of 0 isn't plain r²SCAN's, whose self-interaction tends to spread a carrier. The trapped hole's energy is taken from its orbital, as calculated in the same structure without that carrier.", "At a charge of −1, it has 4 O at 2.14 to 2.48 Å, where Sb had 4 O at 1.99 to 2.55 Å. At a charge of +1, it has 5 O at 1.98 to 2.19 Å, where Sb had 3 O at 1.99 to 2.03 Å, and lies 0.3 Å off the site, and one O atom has moved 0.7 Å towards the defect's site.", "With self-interaction taken out, the study in r²SCAN traps a hole 1.00 eV from the valence-band top, at a charge of 0. Methods can differ by half an eV or more on such a carrier, even on one structure.", "HSE06 often makes so wide a gap too narrow, by a few tenths of an eV or, in the widest, by over 2 eV, so levels may lie further from one edge or both than is given, and one just inside the true gap may be missed.", "Another form of this crystal is 2 meV per atom lower, so this one may be unstable to a distortion that this supercell can't hold.", "The remaining notes are on the crystal's structure and ground state.", "The crystal's relaxation moved far from the starting structure."]}, "run_times": {"this_property": ["Our DFT code, r²SCAN single point, 2 runs (20 atoms): 8 s (36 k-points) and 15 s (120 k-points) on 4 vCPUs (AMD EPYC).", "Our DFT code, HSE06 single point (20 atoms, 36 k-points): 53 s on 16 vCPUs (AMD EPYC).", "Our DFT code, r²SCAN single point with band energies (20 atoms, 64 k-points, bands at 4 k-points): 12 s on 4 vCPUs (AMD EPYC).", "Our DFT code, r²SCAN DFPT Γ-point phonons, permittivity and Born charges with their ground state (20 atoms, 48 k-points, further k-points of its own for the field's response): 69 s on 16 vCPUs (AMD EPYC).", "Our DFT code, r²SCAN DFPT Γ-point phonons with their ground state (20 atoms, 160 k-points): 1.7 min on 16 vCPUs (AMD EPYC).", "pydefect, finite-size charge corrections, 16 runs: 2 to 5 s each on 4 vCPUs, summing to 59 s.", "Its runs, timed or not, include those on the perfect crystal, and the semilocal search for the defect's structures."]}}